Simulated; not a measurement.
{"formula": "CaCo2Ga", "space_group": "P6_3/mmc", "property": "orbital make-up of the electronic states", "method": {"name": "r²SCAN, with Löwdin's projections of the states", "program": "our DFT code", "known_error": "In our tests on 61 crystals, our DFT code and VASP agreed within 0.05 eV on a centre and 1 point on a share nine times in ten, but another choice of orbitals often changes a share by 10 to 60% of itself, and typically moves a centre by 0.1 eV, or by 0.3 for an early metal's d and 0.7 for a metal's p."}, "notes": ["Our DFT code projects the states on free atoms' orbitals, made orthogonal by Löwdin's method, and our own script averages over energy, so counts and shares are approximate.", "A shell's centre is the mean energy of the middle 80% of its filled states, over all its element's atoms, and its marks are the means around their 10% and 90% points. Its count includes its share of the bonds, so a formally empty shell has one too.", "Energies are from the Fermi level, and states are counted down to −12 eV, or −17 for Ga 4s and Ga 4p. A shell may have gaps between its marks, so its centre is a mean and needn't be a level. Weight in a distant band can pull a mark far out, and the centre too.", "Densities of states are of both spins, and are converged to about 5%, except beside narrow peaks and in dips. Those at the Fermi level are averaged over about 0.1 eV, so beside a steep edge they take in its tail.", "The rest of the states lies in shells that aren't named, such as most elements' outer s, or in no orbital, as between the atoms. Most metals' empty p shells aren't projected on, so their neighbours' counts and shares take in part of that weight.", "The empty d shell of Ca is projected on for the shares, and not for the counts.", "The d shell of Ca is wide enough to take in part of the neighbours' states, so its weight at the Fermi level can be too high.", "The remaining notes are on the crystal's structure and ground state.", "r²SCAN puts the magnetic metals Cr, Fe and Co too low in energy beside many of their compounds, so one that has been made can seem unstable, most of all where that element is among its competing phases.", "r²SCAN can give a metal moments that are too large, or that the real one lacks, and can choose the wrong order."], "caution": "The crystal's structure or ground state is in some doubt; see the notes after the results.", "values": {"filled_shells": {"Co 3d": {"electrons_per_atom": 7.9, "centre_eV": -2.36, "lower_mark_eV": -4.0, "upper_mark_eV": -1.0}, "Ga 4s": {"electrons_per_atom": 1.4, "centre_eV": -7.08, "lower_mark_eV": -8.6, "upper_mark_eV": -3.1}, "Ga 4p": {"electrons_per_atom": 3.0, "centre_eV": -2.83, "lower_mark_eV": -5.0, "upper_mark_eV": -0.7}}, "states_at_the_fermi_level_per_eV_per_atom": 0.36, "mean_states_per_eV_per_atom_in_ranges_from_the_fermi_level": {"−1.5 to 0 eV": 0.85, "−0.3 to 0 eV": 0.34, "0 to 0.3 eV": 0.37, "0 to 1.5 eV": 0.75}, "shares_at_the_fermi_level_percent": {"Co 3d": 56, "Ga 4p": 25, "Ca 3d": 7, "Ga 4s": 2, "the rest": 10}, "states_at_the_fermi_level_per_eV_per_atom_of_its_element": {"Ca 3d": 0.11, "Co 3d": 0.4, "Ga 4s": 0.025, "Ga 4p": 0.36}}, "structure": {"cell": {"a": 4.133, "c": 10.177}, "sites": [["Ca", "2c", "1/3", "2/3", 0.25], ["Co", "4f", "1/3", "2/3", 0.5194], ["Ga", "2a", 0, 0, 0]], "relaxed_in": "r²SCAN", "starting_structure": "a calculated one from the Alexandria database"}, "ground_state": {"method": "r²SCAN", "program": "our DFT code", "energy_above_hull_meV_per_atom": 105, "magnetic_order": "antiferromagnetic", "kind_of_order_is_decided_in_this_method": false}, "notes_on_the_results": {"notes": ["Within 1.5 eV of the Fermi level the density of states, per eV and atom and averaged over about 0.1 eV, is highest (1.79) at +0.75 eV. It stays above half of that from +0.63 to +0.93 eV. Within 1.5 eV of the Fermi level it is lowest (0.34) at −0.15 eV.", "The remaining notes are on the crystal's structure and ground state.", "The magnetic order is undecided, since the lowest states are too close to rank with confidence."]}, "run_times": {"this_property": ["Our DFT code, r²SCAN single point with density of states, 2 runs (8 atoms, 400 k-points, 2,268-point k-mesh for the density of states, spin-polarised): 40 to 51 s each on 16 vCPUs (Intel Xeon).", "Of these, the runs added for the analysis of the shells (methods run: r²SCAN) used 11 vCPU-minutes.", "Of these, the runs added for the analysis of the Fermi level (methods run: r²SCAN) used 14 vCPU-minutes.", "A calculation may also rest on runs that weren't added for it."]}}